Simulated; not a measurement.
{"material": "amorphous Ta₆₇Si₁₇Ti₁₆ oxide", "family": "optical oxide films and glasses", "design": {"base": "Ta", "second": "Si", "second_percent": 17, "third": "Ti", "third_percent": 16, "fourth": null, "fourth_percent": 0}, "nominal_atomic_percent": {"O": 70.01, "Si": 5.1, "Ta": 20.09, "Ti": 4.8}, "method": "One cell of this glass, which learned potentials quenched from the melt and DFT then relaxed. One cell's values scatter about the glass's. Springs kept the hot anions from pairing. So fast a quench leaves more disorder than a real glass has, and the composition may really crystallise or unmix. VASP then calculated the cells in r²SCAN+rVV10 at one k-point, without spin. A cell counts as relaxed if no force is over 0.15 eV/Å. A learned potential proposes how the ions follow a strain or a field, and directions in which it slides are pinned. That can leave one cell's modulus a fifth too high. The moduli are Voigt's averages, an upper bound. Neighbours are counted within 1.32 times the cation's usual distance to its three nearest anions, and their means are over the cations. The mean bond length averages each kind of bond's median. The formation energy is from the elements' crystals and molecules, whose runs had their own cutoff and k-meshes, with no correction. The electrons' responses are plain r²SCAN's. The spectrum is of independent electrons on a finer mesh, with the empty bands raised by HSE06's shift. Tauc's line is fitted where α is 30,000 to 200,000 per cm, and no gap is given where it ends well below the cells' lowest transitions. The index is at 633 nm, from ε∞ in a finite field, with that spectrum's dispersion.", "check_against_measurements": {"summary": "Against measurements on dense films and bulk glasses of oxides and oxynitrides, this method's mean error, and its root-mean-square error in a change, were: density 1% low and 5% (45 cases); Young's modulus 18% low and 21% (29 cases); index 1% high and 3% (34 cases); dielectric constant κ 3% low and 37% (76 cases); Tauc gap 13% low and 23% (31 cases, and 1 with no value). Over amorphous materials of all sorts, they were 1% high and 2% for 50 bond lengths, and 1% high and 13% for 53 coordination numbers. No formation energy or thermal conductivity was compared.", "properties": {"density": {"bar": "met", "least_change_taken_as_resolved": "12%"}, "Young's modulus": {"bar": "missed, with an error in a change of 21% (23% among films), against a bar of 11% and 64% for predicting no change", "least_change_taken_as_resolved": "26%"}, "refractive index": {"bar": "missed, with an error in a change of 4.1% among films, against a bar of 3.5% and 19% for predicting no change", "least_change_taken_as_resolved": "7%"}, "dielectric constant κ": {"bar": "missed, with an error in a change of 37% (45% among films), against a bar of 15% and 90% for predicting no change", "least_change_taken_as_resolved": "57%"}, "Tauc gap": {"bar": "missed, with an error in a change of 23%, against a bar of 9% and 39% for predicting no change", "least_change_taken_as_resolved": "26%"}, "mean bond length": {"bar": "missed, with an error in a change of 2.7% among films, against a bar of 2% and 22% for predicting no change", "least_change_taken_as_resolved": "4%"}, "mean coordination number": {"bar": "missed, with an error in a change of 13% (15% among films), against a bar of 10% and 69% for predicting no change", "least_change_taken_as_resolved": "17%"}}}, "atoms_in_the_cell": {"O": 68, "Si": 5, "Ta": 20, "Ti": 4}, "density_g_per_cm3": 6.066, "youngs_modulus_gpa": 81.308, "mean_coordination": 5.138, "mean_bond_length_angstrom": 1.882, "formation_energy_ev_per_atom": -3.05, "static_dielectric_constant": 14.962, "refractive_index": 2.0, "tauc_gap_ev": 4.825, "bulk_modulus_gpa": 52.784, "shear_modulus_gpa": 32.699, "electronic_dielectric_constant": 3.847, "hse06_gap_between_levels_at_gamma_ev": 4.6, "failures": [], "structure_from_the_learned_potential": {"cubic_cell_side_angstrom": 11.157, "positions_angstrom": {"O": [[4.866, 2.857, 8.44], [5.188, 1.363, 2.534], [6.862, 3.156, 2.852], [6.602, 2.899, 11.127], [9.04, 5.384, 3.604], [5.164, 3.366, 5.069], [10.246, 0.354, 4.428], [10.67, 9.94, 8.273], [3.736, 6.136, 9.557], [8.367, 9.852, 6.465], [9.021, 0.968, 7.232], [2.912, 4.512, 5.857], [4.778, 9.936, 1.356], [5.765, 7.756, 10.052], [4.178, 8.158, 7.882], [2.06, 9.576, 8.808], [5.797, 10.227, 7.358], [3.009, 10.076, 5.863], [1.215, 5.36, 9.767], [1.465, 5.096, 3.722], [0.194, 9.331, 5.526], [2.272, 7.363, 5.464], [5.82, 8.409, 4.829], [0.693, 8.353, 2.965], [6.779, 7.493, 7.532], [8.103, 3.438, 8.304], [3.892, 2.335, 10.806], [0.807, 5.114, 7.217], [10.19, 9.123, 10.736], [9.378, 2.817, 11.066], [2.833, 0.417, 1.218], [9.703, 10.081, 1.879], [10.611, 2.982, 5.757], [8.357, 7.34, 5.233], [8.015, 0.72, 1.028], [2.321, 1.5, 4.936], [7.327, 9.153, 0.684], [10.927, 3.309, 8.832], [6.802, 1.33, 8.813], [5.059, 5.449, 6.923], [2.124, 10.452, 3.36], [0.78, 7.28, 0.319], [3.055, 3.103, 2.396], [3.367, 8.366, 3.223], [3.404, 8.059, 0.453], [4.639, 5.808, 4.359], [10.797, 6.365, 5.261], [10.87, 4.933, 1.703], [1.266, 9.751, 0.511], [7.439, 0.476, 3.82], [10.264, 0.411, 10.485], [6.272, 5.146, 9.344], [7.998, 10.165, 9.454], [2.265, 3.22, 8.559], [9.279, 2.18, 2.577], [2.592, 5.254, 1.091], [7.542, 2.418, 5.541], [5.712, 7.165, 2.024], [8.773, 4.877, 6.138], [3.395, 0.826, 7.268], [1.409, 0.893, 9.678], [0.99, 2.898, 0.484], [0.48, 0.698, 6.584], [8.297, 4.825, 1.221], [4.122, 11.06, 9.41], [0.592, 2.583, 3.192], [4.871, 0.704, 5.078], [9.491, 7.177, 1.717]], "Si": [[9.243, 6.006, 5.076], [9.449, 5.582, 2.062], [4.485, 4.726, 5.58], [3.392, 0.555, 5.655], [1.061, 4.306, 8.564]], "Ta": [[8.842, 3.043, 6.618], [5.301, 6.578, 8.47], [7.966, 2.967, 1.343], [0.417, 1.693, 4.81], [1.431, 5.7, 5.501], [6.489, 3.279, 9.297], [3.409, 1.804, 9.097], [5.579, 8.372, 0.611], [7.423, 11.032, 7.943], [2.895, 9.76, 1.67], [10.968, 2.243, 10.407], [8.671, 10.363, 0.127], [1.728, 8.976, 4.496], [10.851, 8.404, 1.325], [6.08, 1.925, 4.15], [1.373, 4.02, 2.145], [0.651, 10.286, 9.839], [3.81, 9.961, 7.905], [10.307, 10.583, 6.58], [2.406, 6.414, 10.872]], "Ti": [[8.954, 0.469, 2.928], [7.173, 8.392, 6.075], [3.873, 1.862, 1.451], [4.887, 7.417, 3.672]]}}, "structure_relaxed_by_dft": {"cubic_cell_side_angstrom": 11.132, "positions_angstrom": {"O": [[4.845, 2.853, 8.388], [5.191, 1.35, 2.539], [6.867, 3.146, 2.865], [6.55, 2.871, 11.121], [8.973, 5.368, 3.585], [5.155, 3.345, 5.068], [10.228, 0.355, 4.441], [10.637, 9.917, 8.248], [3.697, 6.157, 9.503], [8.342, 9.852, 6.437], [9.024, 0.979, 7.23], [2.893, 4.475, 5.853], [4.78, 9.937, 1.355], [5.739, 7.767, 10.013], [4.168, 8.128, 7.813], [2.055, 9.524, 8.819], [5.767, 10.207, 7.356], [2.997, 10.05, 5.856], [1.19, 5.3, 9.79], [1.483, 5.074, 3.704], [0.2, 9.282, 5.532], [2.3, 7.337, 5.447], [5.809, 8.408, 4.812], [0.697, 8.339, 2.972], [6.784, 7.484, 7.516], [8.078, 3.452, 8.311], [3.875, 2.37, 10.765], [0.803, 5.173, 7.229], [10.167, 9.102, 10.71], [9.354, 2.805, 11.031], [2.821, 0.446, 1.208], [9.686, 10.055, 1.87], [10.622, 3.006, 5.751], [8.347, 7.338, 5.21], [7.982, 0.731, 1.01], [2.345, 1.513, 4.923], [7.303, 9.139, 0.694], [10.858, 3.295, 8.754], [6.788, 1.337, 8.794], [5.048, 5.428, 6.911], [2.133, 10.444, 3.367], [0.777, 7.271, 0.313], [3.07, 3.085, 2.402], [3.366, 8.353, 3.216], [3.407, 8.048, 0.459], [4.622, 5.793, 4.354], [10.774, 6.34, 5.21], [10.841, 4.913, 1.713], [1.249, 9.745, 0.538], [7.446, 0.459, 3.829], [10.234, 0.408, 10.468], [6.234, 5.144, 9.348], [7.979, 10.136, 9.423], [2.23, 3.21, 8.518], [9.28, 2.158, 2.574], [2.605, 5.237, 1.092], [7.539, 2.411, 5.56], [5.721, 7.139, 2.022], [8.754, 4.872, 6.135], [3.394, 0.818, 7.256], [1.393, 0.885, 9.646], [0.981, 2.888, 0.466], [0.503, 0.694, 6.571], [8.268, 4.798, 1.191], [4.094, 11.047, 9.404], [0.603, 2.56, 3.169], [4.887, 0.671, 5.067], [9.464, 7.154, 1.709]], "Si": [[9.214, 5.985, 5.053], [9.408, 5.557, 2.047], [4.465, 4.705, 5.574], [3.403, 0.554, 5.641], [1.032, 4.299, 8.539]], "Ta": [[8.851, 3.04, 6.642], [5.287, 6.578, 8.444], [7.944, 2.932, 1.328], [0.439, 1.699, 4.807], [1.429, 5.683, 5.489], [6.45, 3.274, 9.286], [3.385, 1.801, 9.072], [5.547, 8.352, 0.614], [7.402, 11.013, 7.912], [2.895, 9.765, 1.669], [10.944, 2.234, 10.349], [8.635, 10.338, 0.112], [1.752, 8.949, 4.502], [10.825, 8.393, 1.344], [6.092, 1.92, 4.158], [1.381, 4.005, 2.125], [0.62, 10.242, 9.824], [3.782, 9.93, 7.893], [10.29, 10.556, 6.542], [2.383, 6.398, 10.845]], "Ti": [[8.958, 0.457, 2.935], [7.16, 8.378, 6.053], [3.898, 1.872, 1.439], [4.89, 7.396, 3.658]]}}, "run_times": ["melt and quench on the learned potential PET-MAD-S 1.6 (with VASP's single points, to correct its pressure), 6 runs (97 to 100 atoms): 6,070 to 6,892 s each on 4 vCPUs (AMD EPYC).", "r²SCAN+rVV10 relaxation in VASP, 6 runs (97 to 100 atoms): 470 to 1,885 s each on 16 vCPUs (AMD EPYC).", "r²SCAN response to a field in VASP, 4 runs (97 to 100 atoms): 1,721 to 3,291 s each on 16 vCPUs (AMD EPYC).", "r²SCAN+rVV10 force constants in VASP, 4 runs (97 to 100 atoms): 657 to 1,063 s each on 16 vCPUs (AMD EPYC, Intel Xeon).", "r²SCAN+rVV10 elastic constants in VASP, 6 runs (97 to 100 atoms): 862 to 1,992 s each on 16 vCPUs (AMD EPYC, Intel Xeon).", "HSE06 levels in VASP, 4 runs (97 to 100 atoms): 216 to 266 s each on 16 vCPUs (AMD EPYC, Intel Xeon).", "r²SCAN optical spectrum in VASP, 4 runs (97 to 100 atoms): 618 to 709 s each on 16 vCPUs (AMD EPYC, Intel Xeon).", "r²SCAN response to a field in VASP (again, by damped steps, as the Born charges had missed their sum rule) (100 atoms): 2,523 s on 16 vCPUs (Intel Xeon)."]}